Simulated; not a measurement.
{"what": "the O 1s and Si 2p XPS lines at a defect", "defect": "interstitial H", "place": "5.4 Å into the amorphous SiO₂ from interface 1, strained Si₀.₇₅Ge₀.₂₅(001) under SiO₂", "stack": "SiO₂ on strained Si₀.₇₅Ge₀.₂₅(001)", "series": ["XPS lines: interstitial H in a stack of SiO₂ on strained Si₀.₇₅Ge₀.₂₅(001), by its depth at interface 2, strained Si₀.₇₅Ge₀.₂₅(001) under SiO₂"], "model": "The clean cell has 208 atoms and is 10.9 × 10.9 Å in the plane. It repeats 18 Å of Si₀.₇₅Ge₀.₂₅ and 12 Å of amorphous SiO₂, with no vacuum. In the plane the Si₀.₇₅Ge₀.₂₅ has r²SCAN's lattice constant of Si (a = 5.444 Å). The alloy is ordered, but its atoms that bond to the film's anions are all Si, and so are those that bear H. Its band edges are those of a 16-atom cell of another order, which in r²SCAN lay within 0.06 eV (about 10% of the gap) of the mean of six random 64-atom ones. The film is one small, fully bonded network of about 2.2 g/cm³, which stands in for the glass. The channel's atoms with one, two and three bonds to O number 2, 5 and 2 at interface 1, and 2, 5 and 0 at interface 2. The cell has the bonds of a model of SiO₂ on Si(001). That is one of 48 networks that were annealed by switching bonds under a model of springs, with six H atoms on chosen sorts of site. The learned potential PET-MAD relaxed the lowest, and r²SCAN chose among eight for a low energy, a clean gap, a small field in the channel and a usual density. The cell was aged until 47 anneals and pushes with PET-MAD proposed nothing that r²SCAN put 0.01 eV lower. r²SCAN then relaxed its atoms and its period. A real interface has many local structures, and this is only one. The disorder of so small a cell leaves a built-in field of about 0.5 V/nm in the film, in HSE06, which shifts its levels with depth. The alloy's order has two planes of pure Si and two of half Ge in turn, which a trend with depth will follow. The three planes beside interface 2 have no Ge.", "method": "XPS binding energies by ΔSCF in VASP 6.6.1, with plane waves to 420 eV and PAW potentials, in the screened hybrid HSE06, the meta-GGA r²SCAN and the GGA PBEsol, each self-consistent. A binding energy is the total energy with one core electron taken from one atom, less the ground state's, with the atoms held. The valence electrons relax about the hole. The hole is spherical and has no spin, and the other core electrons are frozen, so there are no multiplets, spin–orbit splittings, satellites or widths. The structures were relaxed beforehand in our DFT code's HSE06. The runs have the one k-point (¼, ¼, ¼). The electron leaves the cell, and the hole's periodic images are removed by this study's own solution of Komsa and Pasquarello's model, with the layers' calculated optical permittivities. That leaves a lone hole at its nearest interface, with the thick layer on each side going on for ever, and with any layer of under 8.5 Å between them as it is. No layer has free carriers. The defect has the lowest form that a search found near its site, from starts that were built by rule or proposed by learned potentials. It's named as it was built, and its bonds show what it became. Only a few of the added and near atoms have a hole. Most near ones were picked for a bond to an added atom or for the largest change of their potential in our DFT code, so they aren't typical. Each charge has the spin that a search for lower electronic states found in our DFT code, and keeps it with the hole. Of the charges that stayed at the defect, those given are up to three that HSE06 has lowest as the Fermi level crosses the gap of Si₀.₇₅Ge₀.₂₅, with the one at its top, and the neutral one of a bare O vacancy. None under −4 was tried, and those over +4 only for some impurities and added protons. The defect's own images are removed by that model too, with static permittivities, and its cell is lined up with the clean stack at the far atoms. The PAW files are Ge_d_GW, H, O and Si_GW. VASP's warning from BRMIX comes once, as a charged cell's run starts from neutral atoms' densities, and is harmless there. Where mixing didn't settle, a run went on by direct minimisation, and any error from FEXCP is that first try's.", "known_errors": "Against measurements, this study's HSE06 values (r²SCAN's at metals) were off on average by 0.32 eV (28.4%) in 55 shifts of atoms at interfaces or defects (with the right sign in 50 of the 51 of 0.3 eV or more), 0.33 eV (12.1%) in 16 shifts between layers (with the right sign in 16 of the 16 of 0.3 eV or more) and 0.42 eV (42% of a typical shift of 1 eV) in 38 lines counted from another element's or from a metal's Fermi level. Our marks are 25% with nine right signs in ten for each of the first two groups, and 0.5 eV for the third. By those, the first misses. Without GeO₂'s values, whose miss led us to change Ge's PAW file, the first group was 0.29 eV (26.6%) off, and the first misses. 49 more measured values have no calculated one. A measured peak's assignment to a bonding is itself often inferred, and some were measured on another shell, as Ga's and Ge's 3d. Of the shifts in the first two groups, O's 12 were 0.50 eV (32.1%) off; Si's 36 were 0.20 eV (10.8%) off. As a test of the frozen core, HSE06's shifts between gas molecules were set against all-electron ΔSCF in PySCF: O 1s was, on average over 15 shifts, 0.02 eV (1%) off; Si 2p was, on average over 5 shifts, 0.26 eV (12%) too large. In r²SCAN, a cell of twice the area moved six shifts in three clean stacks by up to 0.04 eV (4% of a shift of 1 eV), and a 4 × 4 mesh of k-points by up to 0.01. A shift between two layers includes this model's interface dipole. Its error can only be judged from the band offsets, which have the functional's own error too. Over this study's defects the size checks average 0.02, 0.03 and 0.07 eV at charges 0, ±1 and ±2 (about 9, 3 and 6% of the initial-state changes), though far-reaching forms have none. At ±3 and ±4, where few have one, the correction for the defect's images averages 0.4 eV (25%). No higher charge has one, so those are the least sure. ", "notes": ["No value is given where a run didn't converge or gave no result. That is so in HSE06 for O182 in charge +1.", "No value is given where the hole pulls an empty level under the filled ones, and draws electrons into it, which sudden photoemission need not do. That is so in r²SCAN and PBEsol for O182 in charge +1."], "conventions": "A shift is positive where the binding energy is higher, and counts from a layer's mean line in the clean stack: O 1s from that of the amorphous SiO₂ and Si 2p from that of the Si₀.₇₅Ge₀.₂₅. A mean line is that of the layer's regular inner atoms, with their mean initial state and the mean screening of up to three of them. A shift's initial-state part is that of the core's Kohn–Sham level in the ground state, and its final-state part is the rest, which comes from how the hole is screened. Each binding energy is calculated as a difference from the same line in a gas, and put on an absolute scale by the measured O 1s at 539.9 eV in H₂O (as given in Huang, J. Chem. Theory Comput., 20, 7990, 2024) and Si 2p at 107.3 eV in SiH₄ (as given in Ozaki, arXiv:1607.05544, 2016). A shift uses no measured value. The valence edge of Si₀.₇₅Ge₀.₂₅ is its bulk's, at the layer's middle in the clean stack, in each functional's own bands, and a crystal's includes spin–orbit coupling. Its distance from this cell's last filled level is our DFT code's, with r²SCAN's for PBEsol. A measurement from the Fermi level is higher by that level's height over the edge. An IAO charge is an atom's charge in our DFT code's intrinsic atomic orbitals, in HSE06, without the hole. Atoms keep their numbers in the clean stack. A depth counts from the plane that divides two layers, which an interface's own atoms can lie on either side of. Both interfaces are strained Si₀.₇₅Ge₀.₂₅(001) under SiO₂. Added atoms follow the last. A change is an atom's binding energy with the defect, less its own in the clean stack. Places in Å count from the defect's centre, with z across the layers. A size check is what a cell of twice the area, relaxed again, would add to a line's initial-state part, going by the potential at that atom in our DFT code's HSE06. The values don't include it.", "mean_lines_of_the_clean_stack": [{"line": "Si 2p", "layer": "Si₀.₇₅Ge₀.₂₅", "inner_atoms": 56, "of_which_a_hole_counts_in_the_mean": 1, "shift_eV": "the zero", "Si 2p binding energy from the valence edge of Si₀.₇₅Ge₀.₂₅, eV": {"HSE06": 99.41, "r²SCAN": 99.53, "PBEsol": 99.84}, "standard_deviation_of_their_initial_state_shifts_in_PBEsol_eV": 0.09, "slope_of_the_layer's_initial_state_shifts_along_z_in_PBEsol_eV_per_nm": -0.04, "part of the line that is screening by the other layers, in the continuum model, eV": 0.02}, {"line": "Si 2p", "layer": "amorphous SiO₂", "inner_atoms": 17, "of_which_a_hole_counts_in_the_mean": 3, "shift_eV": {"HSE06": 4.19, "r²SCAN": 4.3, "PBEsol": 3.9}, "Si 2p binding energy from the valence edge of Si₀.₇₅Ge₀.₂₅, eV": {"HSE06": 103.6, "r²SCAN": 103.83, "PBEsol": 103.75}, "standard_deviation_of_their_initial_state_shifts_in_PBEsol_eV": 0.22, "slope_of_the_layer's_initial_state_shifts_along_z_in_PBEsol_eV_per_nm": 0.67, "part of the line that is screening by the other layers, in the continuum model, eV": -0.24}, {"line": "O 1s", "layer": "amorphous SiO₂", "inner_atoms": 28, "of_which_a_hole_counts_in_the_mean": 3, "shift_eV": "the zero", "O 1s binding energy from the valence edge of Si₀.₇₅Ge₀.₂₅, eV": {"HSE06": 532.59, "r²SCAN": 532.88, "PBEsol": 533.03}, "standard_deviation_of_their_initial_state_shifts_in_PBEsol_eV": 0.15, "slope_of_the_layer's_initial_state_shifts_along_z_in_PBEsol_eV_per_nm": 0.67, "part of the line that is screening by the other layers, in the continuum model, eV": -0.24}], "the_same_atoms_in_the_clean_stack": [{"atom": "O182", "place": "5.6 Å into the amorphous SiO₂ from interface 2", "bonds_angstrom": {"Si132": 1.612, "Si141": 1.616}, "bond_angles_degrees": [148], "iao_charge": -0.92, "O 1s shift, eV": {"HSE06": 0.07, "r²SCAN": 0.07, "PBEsol": 0.08}, "parts_of_PBEsol's_shift_eV": {"initial_state": 0.0, "final_state": 0.08}}, {"atom": "Si116", "place": "3.0 Å into the amorphous SiO₂ from interface 2", "bonds_angstrom": {"O186": 1.611, "O194": 1.618, "O165": 1.625, "O146": 1.632}, "iao_charge": 1.85, "Si 2p shift, eV": {"HSE06": 4.32, "r²SCAN": 4.42, "PBEsol": 4.01}, "parts_of_PBEsol's_shift_eV": {"initial_state": 1.77, "final_state": 2.24}}, {"atom": "O186", "place": "2.2 Å into the amorphous SiO₂ from interface 2", "bonds_angstrom": {"Si128": 1.606, "Si116": 1.611}, "bond_angles_degrees": [159], "iao_charge": -0.92, "O 1s shift, eV": {"HSE06": -0.09, "r²SCAN": -0.1, "PBEsol": -0.09}, "parts_of_PBEsol's_shift_eV": {"initial_state": 0.15, "final_state": -0.24}}], "with_the_defect": [{"charge": "+1", "net_spin_moment_mu_B": 0, "Fermi levels at which our DFT code's HSE06 has it lowest of the charges that stayed at the defect, in eV over the valence edge of Si₀.₇₅Ge₀.₂₅ where that layer comes nearest, in a gap of 0.91 eV": [0.0, 0.53], "place": "4.5 Å into the amorphous SiO₂ from interface 2", "new_bonds_angstrom": {"O182–H209": 0.97}, "atoms_with_a_hole": [{"atom": "O182", "which": "bonded to the added H", "place": "5.4 Å into the amorphous SiO₂ from interface 2", "bonds_angstrom": {"H209": 0.972, "Si132": 1.768, "Si141": 1.771}, "bond_angles_degrees": [109, 114, 137], "iao_charge": -0.75, "size_check_eV": 0.01}, {"atom": "Si116", "which": "3.3 Å from the defect's centre", "place": "3.0 Å into the amorphous SiO₂ from interface 2", "bonds_angstrom": {"O186": 1.608, "O146": 1.62, "O194": 1.624, "O165": 1.639}, "iao_charge": 1.84, "Si 2p shift, eV": {"HSE06": 4.98, "r²SCAN": 5.06, "PBEsol": 4.61}, "parts_of_PBEsol's_shift_eV": {"initial_state": 2.38, "final_state": 2.23}, "change_eV": {"HSE06": 0.66, "r²SCAN": 0.64, "PBEsol": 0.59}, "parts_of_PBEsol's_change_eV": {"initial_state": 0.61, "final_state": -0.02}, "size_check_eV": -0.02}, {"atom": "O186", "which": "3.4 Å from the defect's centre", "place": "2.2 Å into the amorphous SiO₂ from interface 2", "bonds_angstrom": {"Si116": 1.608, "Si128": 1.609}, "bond_angles_degrees": [158], "iao_charge": -0.92, "O 1s shift, eV": {"HSE06": 0.52, "r²SCAN": 0.5, "PBEsol": 0.46}, "parts_of_PBEsol's_shift_eV": {"initial_state": 0.72, "final_state": -0.26}, "change_eV": {"HSE06": 0.61, "r²SCAN": 0.59, "PBEsol": 0.55}, "parts_of_PBEsol's_change_eV": {"initial_state": 0.57, "final_state": -0.02}, "size_check_eV": -0.03}], "near_atoms_angstrom": {"H209": [0.0, 0.0, 0.0], "O182": [0.1, -0.34, -0.9], "Si132": [-0.92, 0.61, -1.99], "Si141": [1.09, -1.81, -1.0], "O180": [-1.75, 1.37, -0.86], "O150": [2.3, -1.47, -0.03], "O165": [2.27, 0.65, 1.42], "O181": [-1.63, 1.16, 1.9], "O163": [0.16, -3.04, -0.56], "O202": [-1.62, -1.51, 2.23], "O193": [-0.04, 1.62, -2.86], "O158": [-1.73, -0.51, -2.77], "O194": [1.7, 2.87, 0.0], "Si116": [1.97, 2.26, 1.48], "Si136": [3.13, -0.71, 1.15], "O186": [0.61, 2.45, 2.31], "O149": [1.51, -1.81, -2.52]}, "PBEsol's initial-state changes of the near atoms' lines, with no hole, eV": {"O182 1s": 3.76, "Si132 2p": 1.66, "Si141 2p": 1.64, "O180 1s": 1.26, "O150 1s": 1.23, "O165 1s": 0.83, "O181 1s": 0.66, "O163 1s": 1.19, "O202 1s": 0.55, "O193 1s": 1.24, "O158 1s": 1.28, "O194 1s": 0.64, "Si116 2p": 0.61, "Si136 2p": 0.82, "O186 1s": 0.57, "O149 1s": 1.31}}, {"charge": "−1", "net_spin_moment_mu_B": 0, "Fermi levels at which our DFT code's HSE06 has it lowest of the charges that stayed at the defect, in eV over the valence edge of Si₀.₇₅Ge₀.₂₅ where that layer comes nearest, in a gap of 0.91 eV": [0.53, 0.91], "place": "4.3 Å into the amorphous SiO₂ from interface 2", "new_bonds_angstrom": {"Si116–H209": 1.51}, "atoms_with_a_hole": [{"atom": "O182", "which": "3.8 Å from the defect's centre", "place": "5.6 Å into the amorphous SiO₂ from interface 2", "bonds_angstrom": {"Si132": 1.604, "Si141": 1.614}, "bond_angles_degrees": [146], "iao_charge": -0.92, "O 1s shift, eV": {"HSE06": -0.55, "r²SCAN": -0.53, "PBEsol": -0.48}, "parts_of_PBEsol's_shift_eV": {"initial_state": -0.56, "final_state": 0.08}, "change_eV": {"HSE06": -0.61, "r²SCAN": -0.6, "PBEsol": -0.56}, "parts_of_PBEsol's_change_eV": {"initial_state": -0.56, "final_state": 0.0}, "size_check_eV": 0.07}, {"atom": "Si116", "which": "bonded to the added H", "place": "3.2 Å into the amorphous SiO₂ from interface 2", "bonds_angstrom": {"H209": 1.515, "O146": 1.706, "O194": 1.72, "O186": 1.739, "O165": 1.741}, "iao_charge": 1.54, "Si 2p shift, eV": {"HSE06": 2.21, "r²SCAN": 2.34, "PBEsol": 2.02}, "parts_of_PBEsol's_shift_eV": {"initial_state": 0.06, "final_state": 1.96}, "change_eV": {"HSE06": -2.11, "r²SCAN": -2.08, "PBEsol": -1.99}, "parts_of_PBEsol's_change_eV": {"initial_state": -1.71, "final_state": -0.28}, "size_check_eV": 0.0}, {"atom": "O186", "which": "3.2 Å from the defect's centre", "place": "2.2 Å into the amorphous SiO₂ from interface 2", "bonds_angstrom": {"Si128": 1.574, "Si116": 1.739}, "bond_angles_degrees": [152], "iao_charge": -0.92, "O 1s shift, eV": {"HSE06": -2.31, "r²SCAN": -2.29, "PBEsol": -2.15}, "parts_of_PBEsol's_shift_eV": {"initial_state": -1.69, "final_state": -0.46}, "change_eV": {"HSE06": -2.22, "r²SCAN": -2.2, "PBEsol": -2.06}, "parts_of_PBEsol's_change_eV": {"initial_state": -1.84, "final_state": -0.22}, "size_check_eV": 0.0}], "near_atoms_angstrom": {"H209": [0.0, 0.0, 0.0], "Si116": [-1.05, 0.23, 1.07], "O194": [-1.91, 1.18, -0.08], "O165": [-0.89, -1.45, 1.52], "O146": [-0.04, 1.17, 2.08], "O162": [1.45, -2.24, 0.5], "Si136": [-0.05, -2.7, 1.0], "O207": [2.32, -0.09, 1.87], "O176": [-0.13, 2.71, -1.4], "Si118": [-1.66, 2.43, -1.02], "Si142": [2.7, -1.31, 0.9], "Si139": [1.27, 0.66, 2.84], "O186": [-2.45, 0.33, 2.1], "O148": [3.42, -0.68, -0.42], "O147": [2.1, 1.79, -2.28], "O150": [-0.85, -3.48, -0.18], "H115": [2.66, -1.65, -1.87], "O182": [-2.85, -2.2, -1.33]}, "PBEsol's initial-state changes of the near atoms' lines, with no hole, eV": {"Si116 2p": -1.71, "O194 1s": -1.74, "O165 1s": -1.82, "O146 1s": -1.47, "O162 1s": -0.83, "Si136 2p": -1.13, "O207 1s": -0.77, "O176 1s": -0.71, "Si118 2p": -1.1, "Si142 2p": -0.65, "Si139 2p": -0.92, "O186 1s": -1.84, "O148 1s": -0.51, "O147 1s": -0.54, "O150 1s": -0.71}}], "agreement_of_the_functionals_on_the_changes": {"margin": 0.1, "all methods": {"on_each_atom's_sign": {"agree": 5, "disagree": 0}, "on_each_pair's_order": {"agree": 8, "disagree": 0, "too_close_to_tell": 2}}, "r²SCAN against HSE06": {"on_each_atom's_sign": {"agree": 5, "disagree": 0}, "on_each_pair's_order": {"agree": 9, "disagree": 0, "too_close_to_tell": 1}, "mean_difference": 0.004, "mean_absolute_difference_as_percent_of_the_mean_size": 1.6, "mean_absolute_difference_in_changes_between_atoms_as_percent_of_their_mean_size": 1.7}, "PBEsol against HSE06": {"on_each_atom's_sign": {"agree": 5, "disagree": 0}, "on_each_pair's_order": {"agree": 8, "disagree": 0, "too_close_to_tell": 2}, "mean_difference": 0.04, "mean_absolute_difference_as_percent_of_the_mean_size": 7.4, "mean_absolute_difference_in_changes_between_atoms_as_percent_of_their_mean_size": 7.5}}, "median minutes for one hole on 32 CPUs, with each functional starting from the last one's orbitals": {"PBEsol": 3.5, "r²SCAN": 4.4, "HSE06": 18.9}, "run_times": ["single points of the ground state in VASP, in PBEsol, then r²SCAN, then HSE06, 3 runs (208 to 209 atoms): 1,607 to 2,430 s each on 32 vCPUs (AMD EPYC).", "single points with a core hole in VASP, in PBEsol, then r²SCAN, then HSE06, 16 runs (208 to 209 atoms): 1,120 to 4,497 s each on 32 vCPUs (AMD EPYC, Intel Xeon)."]}